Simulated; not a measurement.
{"formula": "K3NpPu3S8", "space_group": "R-3m", "property": "magnetic ground state among collinear orders", "method": {"name": "r²SCAN+rVV10", "program": "dft", "known_error": "On compounds of Ce, Yb and the actinides in our tests, it told rightly whether a magnet has a net moment or is an antiferromagnet in 29 of 41, and gave moments to 30 of 43 that have no magnetic order."}, "notes": ["The moments are spins alone, and a site's is that within a sphere whose radius is about 0.4 of its atom's shortest bond.", "A label such as S1 counts that element's sites, in the structure's order.", "The values with spin–orbit coupling rest on a further run, with no atom moved and the spins started along c. All the others leave it out. A small change in an actinide's spin doesn't show that the coupling matters little.", "A partly filled 5f shell has several states in r²SCAN, and a calculation can end in one that is up to 0.1 eV per atom above the lowest, with another gap and another ranking of the magnetic orders.", "The moments on neptunium and plutonium are the spins alone, without the orbital moment, which opposes the spin and is usually as large or larger. The real moments on neptunium and plutonium, and their order, may be quite different, or they may vanish. With five 5f electrons plutonium's real moment is about 1 μB at most, and with six it is zero, so a larger spin here doesn't mean a larger real moment.", "r²SCAN puts the filled 5f levels of neptunium and plutonium too high and the empty ones too low, so the real gap may be much wider than r²SCAN's.", "The ground state's two gaps alone don't show whether spin–orbit coupling has inverted the bands.", "With spin–orbit coupling a gap in r²SCAN+rVV10 is usually too narrow, unless the bands are inverted, so it needn't be nearer the real one than the gap without."], "caution": "Some of these results are doubtful; see the notes after them.", "structure": {"cell": {"a": 8.207, "c": 21.852}, "sites": [["K", "9d", 0.5, 0, 0.5], ["Np", "3a", 0, 0, 0], ["Pu", "9e", 0.5, 0, 0], ["S", "6c", 0, 0, 0.2653], ["S", "18h", 0.1616, 0.8384, 0.0661]], "relaxed_in": "r²SCAN+rVV10", "starting_structure": "a calculated one from the Alexandria database"}, "values": {"magnetic_order": "ferromagnetic", "kind_of_order_is_decided_in_this_method": false, "net_moment_μB_per_formula_unit": 18.0, "magnetisation_T": 0.49, "site_moments_μB": {"Np": 3.03, "Pu": 4.72, "S1": -0.07, "S2": -0.08}, "with_spin_orbit": {"sizes_of_spin_moments_μB": {"Np": 2.88, "Pu": 4.54}, "net_spin_moment_μB_per_formula_unit": 17.42}, "without_it_on_the_same_k_points": {"sizes_of_spin_moments_μB": {"Np": 3.03, "Pu": 4.72}, "net_spin_moment_μB_per_formula_unit": 18.0}, "list_of_orders": null}, "ground_state": {"method": "r²SCAN+rVV10", "program": "dft", "energy_above_hull_meV_per_atom": 8}, "notes_on_the_results": {"notes": ["The magnetic order is undecided, since the states that were compared may fill their orbitals differently. The values are for the one that ends lowest.", "This is the lowest state found from eight collinear starts. With the two compared states relaxed and with the full k-points, the best other state lies 21 meV per Np or Pu atom higher.", "The rougher runs and the final ones disagree by far more than their k-points explain, so they probably reached different fillings of the orbitals. So the differences from parallel spins in rougher runs aren't couplings of the spins, and the order is in doubt.", "A run with spin–orbit coupling can settle in several states, so it was started both afresh and from the saved density of a run without the coupling. The start from the density gives the values with the coupling, since it ended 47 meV per Np or Pu atom below the fresh start, which had no gap, or one under 0.05 eV. These starts can't rule out a still lower state. Each run that read the density was on the DFT code, and its time includes a repeat of the run that saved it."]}}